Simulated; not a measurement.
{"material": "amorphous Ta₉₁Hf₉ oxide", "family": "optical oxide films and glasses", "design": {"base": "Ta", "second": "Hf", "second_percent": 9, "third": null, "third_percent": 0, "fourth": null, "fourth_percent": 0}, "nominal_atomic_percent": {"Hf": 2.6, "O": 71.06, "Ta": 26.34}, "method": "One cell of this glass, which learned potentials quenched from the melt and DFT then relaxed. One cell's values scatter about the glass's. Springs kept the hot anions from pairing. So fast a quench leaves more disorder than a real glass has, and the composition may really crystallise or unmix. VASP then calculated the cells in r²SCAN+rVV10 at one k-point, without spin. A cell counts as relaxed if no force is over 0.15 eV/Å. A learned potential proposes how the ions follow a strain or a field, and directions in which it slides are pinned. That can leave one cell's modulus a fifth too high. The moduli are Voigt's averages, an upper bound. Neighbours are counted within 1.32 times the cation's usual distance to its three nearest anions, and their means are over the cations. The mean bond length averages each kind of bond's median. The formation energy is from the elements' crystals and molecules, whose runs had their own cutoff and k-meshes, with no correction. The electrons' responses are plain r²SCAN's. The spectrum is of independent electrons on a finer mesh, with the empty bands raised by HSE06's shift. Tauc's line is fitted where α is 30,000 to 200,000 per cm, and no gap is given where it ends well below the cells' lowest transitions. The index is at 633 nm, from ε∞ in a finite field, with that spectrum's dispersion.", "check_against_measurements": {"summary": "Against measurements on dense films and bulk glasses of oxides and oxynitrides, this method's mean error, and its root-mean-square error in a change, were: density 1% low and 5% (45 cases); Young's modulus 18% low and 21% (29 cases); index 1% high and 3% (34 cases); dielectric constant κ 3% low and 37% (76 cases); Tauc gap 13% low and 23% (31 cases, and 1 with no value). Over amorphous materials of all sorts, they were 1% high and 2% for 50 bond lengths, and 1% high and 13% for 53 coordination numbers. No formation energy or thermal conductivity was compared.", "properties": {"density": {"bar": "met", "least_change_taken_as_resolved": "12%"}, "Young's modulus": {"bar": "missed, with an error in a change of 21% (23% among films), against a bar of 11% and 64% for predicting no change", "least_change_taken_as_resolved": "26%"}, "refractive index": {"bar": "missed, with an error in a change of 4.1% among films, against a bar of 3.5% and 19% for predicting no change", "least_change_taken_as_resolved": "7%"}, "dielectric constant κ": {"bar": "missed, with an error in a change of 37% (45% among films), against a bar of 15% and 90% for predicting no change", "least_change_taken_as_resolved": "57%"}, "Tauc gap": {"bar": "missed, with an error in a change of 23%, against a bar of 9% and 39% for predicting no change", "least_change_taken_as_resolved": "26%"}, "mean bond length": {"bar": "missed, with an error in a change of 2.7% among films, against a bar of 2% and 22% for predicting no change", "least_change_taken_as_resolved": "4%"}, "mean coordination number": {"bar": "missed, with an error in a change of 13% (15% among films), against a bar of 10% and 69% for predicting no change", "least_change_taken_as_resolved": "17%"}}}, "atoms_in_the_cell": {"Hf": 3, "O": 71, "Ta": 26}, "density_g_per_cm3": 7.69, "youngs_modulus_gpa": 83.578, "mean_coordination": 5.724, "mean_bond_length_angstrom": 1.98, "formation_energy_ev_per_atom": -3.08, "bulk_modulus_gpa": 68.831, "shear_modulus_gpa": 32.204, "failures": [], "structure_from_the_learned_potential": {"cubic_cell_side_angstrom": 11.172, "positions_angstrom": {"Hf": [[4.534, 6.302, 2.281], [2.13, 5.267, 4.387], [4.09, 6.441, 9.804]], "O": [[5.199, 9.015, 7.345], [2.191, 1.24, 8.149], [3.265, 7.319, 8.066], [8.181, 2.683, 4.668], [0.715, 6.354, 3.178], [2.376, 3.194, 4.586], [6.278, 1.754, 3.427], [3.827, 6.41, 4.16], [5.057, 10.546, 3.653], [9.417, 7.557, 2.645], [0.36, 2.042, 6.176], [1.64, 3.796, 7.417], [5.887, 4.153, 5.073], [0.496, 4.694, 0.739], [6.099, 7.49, 2.894], [3.44, 5.257, 6.194], [8.505, 6.904, 7.451], [0.505, 10.485, 6.588], [11.158, 4.806, 5.246], [4.284, 2.768, 6.892], [2.993, 7.644, 1.773], [2.712, 5.074, 2.297], [9.837, 7.766, 9.923], [8.115, 5.557, 4.257], [9.17, 3.825, 10.225], [10.832, 5.333, 8.146], [9.427, 3.091, 7.564], [2.405, 5.887, 10.863], [4.318, 11.032, 8.382], [8.949, 0.485, 5.815], [0.266, 0.39, 11.019], [1.807, 7.015, 5.578], [7.167, 8.33, 5.446], [6.348, 10.161, 9.899], [1.821, 10.044, 9.16], [6.925, 1.366, 8.443], [10.399, 7.383, 5.264], [6.934, 3.945, 7.704], [10.003, 2.234, 1.177], [9.245, 5.995, 0.6], [8.966, 1.24, 9.846], [7.754, 0.577, 1.198], [7.472, 10.555, 3.595], [0.219, 8.176, 7.515], [2.865, 0.147, 2.929], [9.571, 9.905, 0.767], [2.737, 9.217, 6.44], [10.626, 9.821, 4.491], [7.63, 9.579, 7.757], [7.598, 8.125, 0.359], [5.602, 4.551, 2.453], [9.979, 4.564, 2.812], [6.208, 7.394, 9.207], [0.233, 1.147, 3.686], [7.705, 3.691, 1.676], [5.296, 1.694, 1.021], [3.202, 0.366, 11.103], [4.596, 4.93, 8.695], [4.206, 4.145, 0.222], [4.539, 8.629, 4.891], [1.841, 2.71, 10.265], [1.87, 9.205, 4.093], [5.62, 9.793, 1.309], [2.698, 0.741, 5.33], [2.072, 2.564, 1.79], [5.573, 6.48, 6.612], [0.285, 7.857, 0.794], [6.157, 0.346, 6.107], [4.064, 8.606, 10.034], [5.154, 6.825, 0.358], [6.667, 3.41, 10.287]], "Ta": [[10.745, 0.32, 5.363], [6.225, 10.877, 8.095], [1.517, 6.651, 1.399], [1.859, 0.649, 10.051], [0.616, 8.696, 5.633], [11.018, 3.864, 6.851], [9.6, 0.653, 0.29], [3.705, 7.194, 6.12], [3.313, 10.229, 4.537], [9.664, 4.225, 0.939], [6.815, 7.87, 7.462], [1.969, 1.691, 3.408], [6.158, 0.322, 2.02], [2.248, 3.891, 0.405], [5.273, 4.44, 6.987], [5.931, 8.669, 10.954], [9.483, 8.016, 0.712], [9.917, 6.219, 3.836], [7.349, 0.901, 4.841], [5.906, 3.431, 0.762], [6.263, 8.927, 4.007], [2.498, 2.24, 6.699], [7.17, 4.02, 3.764], [8.11, 2.881, 8.957], [3.352, 9.39, 8.386], [10.158, 7.058, 8.277]]}}, "structure_relaxed_by_dft": {"cubic_cell_side_angstrom": 11.125, "positions_angstrom": {"Hf": [[4.55, 6.273, 2.278], [2.143, 5.246, 4.386], [4.085, 6.382, 9.74]], "O": [[5.131, 8.904, 7.28], [2.158, 1.239, 8.146], [3.238, 7.256, 8.02], [8.219, 2.662, 4.596], [0.69, 6.329, 3.182], [2.358, 3.18, 4.573], [6.247, 1.77, 3.402], [3.837, 6.389, 4.149], [5.081, 10.538, 3.645], [9.361, 7.531, 2.664], [0.368, 2.033, 6.123], [1.653, 3.786, 7.37], [5.947, 4.098, 5.034], [0.464, 4.692, 0.798], [6.131, 7.418, 2.874], [3.447, 5.208, 6.145], [8.476, 6.865, 7.455], [0.541, 10.472, 6.524], [11.094, 4.797, 5.208], [4.282, 2.704, 6.835], [3.009, 7.647, 1.816], [2.705, 5.071, 2.293], [9.874, 7.714, 9.889], [8.071, 5.628, 4.402], [9.102, 3.824, 10.198], [10.82, 5.322, 8.114], [9.416, 3.048, 7.549], [2.358, 5.908, 10.826], [4.255, 10.956, 8.287], [8.883, 0.469, 5.821], [0.279, 0.396, 11.041], [1.825, 6.988, 5.559], [7.135, 8.321, 5.424], [6.246, 10.132, 9.853], [1.764, 9.996, 9.141], [6.911, 1.335, 8.377], [10.34, 7.348, 5.358], [6.914, 3.915, 7.672], [9.949, 2.237, 1.208], [9.196, 5.988, 0.617], [8.959, 1.225, 9.791], [7.664, 0.654, 1.147], [7.483, 10.544, 3.555], [0.322, 8.192, 7.516], [2.888, 0.136, 2.881], [9.483, 9.876, 0.786], [2.738, 9.174, 6.377], [10.547, 9.758, 4.472], [7.579, 9.518, 7.735], [7.582, 8.098, 0.256], [5.611, 4.534, 2.467], [9.746, 4.545, 2.859], [6.12, 7.317, 9.152], [0.225, 1.124, 3.635], [7.66, 3.689, 1.637], [5.138, 1.714, 1.053], [3.228, 0.306, 11.058], [4.592, 4.884, 8.623], [4.181, 4.216, 0.213], [4.543, 8.596, 4.808], [1.827, 2.705, 10.247], [1.853, 9.153, 4.046], [5.641, 9.71, 1.362], [2.697, 0.728, 5.286], [2.081, 2.577, 1.788], [5.573, 6.421, 6.534], [0.295, 7.896, 0.83], [6.101, 0.308, 6.062], [4.018, 8.563, 9.996], [5.126, 6.8, 0.36], [6.613, 3.302, 10.253]], "Ta": [[10.67, 0.317, 5.311], [6.17, 10.812, 8.029], [1.523, 6.676, 1.416], [1.857, 0.64, 10.048], [0.637, 8.661, 5.612], [10.975, 3.853, 6.821], [9.545, 0.648, 0.307], [3.746, 7.193, 6.08], [3.313, 10.175, 4.481], [9.603, 4.195, 0.933], [6.788, 7.796, 7.423], [1.969, 1.671, 3.388], [6.08, 0.363, 1.995], [2.223, 3.918, 0.417], [5.243, 4.38, 6.896], [5.876, 8.629, 10.917], [9.444, 7.969, 0.715], [9.866, 6.206, 3.886], [7.307, 0.907, 4.809], [5.846, 3.421, 0.77], [6.289, 8.901, 3.944], [2.474, 2.203, 6.669], [7.271, 4.056, 3.723], [8.054, 2.854, 8.908], [3.286, 9.32, 8.356], [10.171, 7.057, 8.216]]}}, "run_times": ["melt and quench on the learned potential PET-MAD-S 1.6 (with VASP's single points, to correct its pressure), 6 runs (97 to 100 atoms): 2,884 to 7,068 s each on 4 vCPUs (AMD EPYC, Intel Xeon).", "r²SCAN+rVV10 relaxation in VASP, 6 runs (97 to 100 atoms): 378 to 1,340 s each on 16 vCPUs (AMD EPYC).", "r²SCAN response to a field in VASP, 4 runs (97 to 100 atoms): 1,518 to 2,624 s each on 16 vCPUs (AMD EPYC).", "r²SCAN response to a field in VASP (again, by damped steps, as the Born charges had missed their sum rule) (100 atoms): 3,429 s on 16 vCPUs (AMD EPYC).", "r²SCAN+rVV10 force constants in VASP, 4 runs (97 to 100 atoms): 448 to 816 s each on 16 vCPUs (AMD EPYC).", "r²SCAN+rVV10 elastic constants in VASP, with no result: 831 s on 16 vCPUs (Intel Xeon).", "HSE06 levels in VASP, 4 runs (97 to 100 atoms): 226 to 358 s each on 16 vCPUs (AMD EPYC).", "r²SCAN optical spectrum in VASP, 4 runs (97 to 100 atoms): 769 to 919 s each on 16 vCPUs (AMD EPYC).", "r²SCAN+rVV10 elastic constants in VASP, 5 runs (97 to 100 atoms): 601 to 1,476 s each on 16 vCPUs (AMD EPYC)."]}